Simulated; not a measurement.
{"formula": "Hf3CuBi", "space_group": "C2/m", "property": "relaxed structure and formation energy", "method": {"name": "r²SCAN", "program": "our DFT code", "known_error": "On compounds other than oxides and halides in our tests, it missed measured formation enthalpies by 0.06 eV per atom and volumes by 1.6% on average. Its competing phases and elements may have used any of our builds. Put on one zero, their energies agreed within 0.13 meV per atom in nine of ten, but about one magnetic run in fifty ended in another state."}, "notes": ["A learned potential took the relaxation's first steps, and DFT finished it. No distortion of lower symmetry was looked for, except any that an order of spins or orbitals brings, so the crystal may be unstable against one.", "The values with spin–orbit coupling rest on a further run, with no atom moved. All the others leave it out. In our tests on six compounds, our DFT code and VASP differed by 0.01 eV per atom on average in the coupling's effect on the formation energy.", "The hull is built from a list of measured and predicted phases of these elements, in the same method. Most of those were relaxed by a learned potential and then loosely by DFT, which in a few left the potential's cell as it was.", "In our tests the cohesive energies of 22 transition metals missed by 0.4 eV per atom on average, and a compound carries its elements' errors in proportion.", "Without spin–orbit coupling, which lowers free atoms of Tl, Pb, Bi and Po, the cohesive energy is too high.", "The states at the Fermi level are averaged over about 0.1 eV.", "A label such as Hf1 counts that element's sites, in the structure's order.", "The formation energy is relative to hcp Hf, fcc Cu and rhombohedral Bi.", "Our list of phases has no other structure of this formula, so none was compared."], "structure": {"cell": {"a": 14.7, "b": 3.707, "c": 7.737, "beta": 91}, "sites": [["Hf", "4i", 0.0401, 0, 0.2385], ["Hf", "4i", 0.252, 0, 0.79], ["Hf", "4i", 0.4003, 0, 0.4486], ["Cu", "4i", 0.2084, 0, 0.4335], ["Bi", "4i", 0.3923, 0, 0.0612]], "relaxed_in": "r²SCAN", "before_relaxation": {"source": "a calculated one from the Alexandria database", "space_group": "C2/m", "cell": {"a": 14.764, "b": 3.724, "c": 7.797, "beta": 90.6}, "sites": [["Hf", "4i", 0.0408, 0, 0.2417], ["Hf", "4i", 0.2529, 0, 0.7918], ["Hf", "4i", 0.4009, 0, 0.4483], ["Cu", "4i", 0.2084, 0, 0.4332], ["Bi", "4i", 0.3931, 0, 0.0618]]}}, "values": {"formation_energy_eV_per_atom": -0.127, "energy_above_hull_meV_per_atom": 92, "cohesive_energy_eV_per_atom": 5.18, "band_gap_eV": 0.0, "states_at_fermi_level_per_eV_per_atom": 0.75, "unenhanced_sommerfeld_coefficient_mJ_per_K2_per_mol_of_atoms": 1.77, "density_g_per_cm3": 12.73, "volume_Å3_per_atom": 21.08, "magnetic_order": "none", "formation_energy_with_spin_orbit_eV_per_atom": -0.115, "band_gap_with_spin_orbit_eV": 0.0, "states_at_fermi_level_with_spin_orbit_per_eV_per_atom": 0.77, "dimensions_of_bonding": 3, "is_polar": false, "nearest_neighbours_Å": {"Cu–Cu": 2.44, "Hf–Cu": 2.61, "Hf–Bi": 2.92}, "neighbours": {"Hf1": "1 Cu at 2.88 Å, 4 Bi (2 at 3.14 and 2 at 3.15 Å) and 8 Hf at 3.16 to 3.71 Å", "Hf2": "3 Cu (2 at 2.61 and 1 at 2.82 Å), 3 Bi (1 at 2.92 and 2 at 3.06 Å) and 9 Hf at 3.42 to 3.74 Å", "Hf3": "3 Cu (2 at 2.62 and 1 at 2.82 Å), 1 Bi at 3.00 Å and 10 Hf at 3.02 to 3.71 Å", "Cu": "2 Cu at 2.44 Å and 7 Hf at 2.61 to 2.88 Å", "Bi": "8 Hf at 2.92 to 3.15 Å and 1 Bi at 3.32 Å"}, "shortest_distances_of_other_pairs_Å": {"Cu–Bi": 3.98}, "lowest_mixture_of_other_formulas": [{"formula": "Hf6CuBi2", "space_group": "P-62m", "share_of_atoms": 0.709, "formation_energy_eV_per_atom": -0.223, "structure_is_by_analogy": true}, {"formula": "Hf7Cu10", "space_group": "Cmce", "share_of_atoms": 0.206, "formation_energy_eV_per_atom": -0.19, "structure_is_from": "the Materials Project"}, {"formula": "HfBi", "space_group": "Cmcm", "share_of_atoms": 0.085, "formation_energy_eV_per_atom": -0.25, "structure_is_from": "the Materials Project"}], "energy_above_that_mixture_meV_per_atom": 92}, "notes_on_the_results": {"notes": ["No lower state came from starting with parallel or opposed spins."]}, "run_times": {"relaxation_and_ground_state": ["The learned potential PET-MAD, first guess at the structure, which DFT may not use (10 atoms): 21 s on 4 vCPUs (Intel Xeon).", "Our DFT code, r²SCAN single point, 2 runs (10 atoms): 34 s (48 k-points, spin-polarised) and 37 s (160 k-points, light settings) on 4 vCPUs (Intel Xeon).", "Our DFT code, r²SCAN single point, 11 runs (10 atoms): from 9 s to 37 s (both of those: 160 k-points, spin-polarised, light settings) on 16 vCPUs, summing to 3.6 min.", "Our DFT code, r²SCAN relaxation (10 atoms, 200 k-points, 7 steps): 40 s on 16 vCPUs (Intel Xeon).", "Our DFT code, r²SCAN single point with band energies (10 atoms, 240 k-points, bands at 315 k-points): 75 s on 16 vCPUs (Intel Xeon).", "Our DFT code, r²SCAN single point with density of states (10 atoms, 80 k-points, 640-point k-mesh for the density of states): 8 s on 16 vCPUs (AMD EPYC).", "Our DFT code, r²SCAN+SOC single point with density of states (10 atoms, 80 k-points, 640-point k-mesh for the density of states): 91 s on 16 vCPUs (Intel Xeon).", "Together these used 2.0 vCPU-hours."]}}